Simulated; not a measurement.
{"formula": "In3Ta3O6(BO3)2", "space_group": "P-62m", "property": "second-order optical susceptibility", "method": {"name": "r²SCAN perturbation theory to third order, for the electrons at low frequency with the ions held", "program": "The DFT code, with our own scripts for the figures over directions", "known_error": "In our tests on 17 crystals with gaps over 1.5 eV in r²SCAN, a main entry was typically 15% from the one measured with infrared light and at worst 3 times it, in NaNO₂, and small entries were far rougher."}, "notes": ["The response has local fields but no excitons, and keeps r²SCAN's own gap, which is about 1.6 eV on its k-mesh, though a mesh can miss the band edges.", "d is half of χ⁽²⁾, in Voigt's notation with x along a and z along c. Symmetry, and Kleinman's at low frequency, gives the entries that aren't listed, and all change sign in the inverted crystal.", "A powder's d is Kurtz and Perry's root mean square over orientations, which ignores phase matching. The largest d is a size, without its sign.", "Miller's ratio is the powder's d over the cube of the mean linear susceptibility.", "The values leave out spin–orbit coupling.", "The remaining notes are on the crystal's structure and ground state.", "The gap in r²SCAN is typically 20 to 30% too narrow, by our tests."], "caution": "Some of these results are doubtful; see the notes after them.", "structure": {"cell": {"a": 8.85, "c": 3.94}, "sites": [["In", "3f", 0.393, 0, 0], ["Ta", "3g", 0.7522, 0, 0.5], ["B", "2d", "1/3", "2/3", 0.5], ["O", "3f", 0.7414, 0, 0], ["O", "3g", 0.1772, 0, 0.5], ["O", "6k", 0.1917, 0.6909, 0.5]], "relaxed_in": "r²SCAN", "starting_structure": "a calculated one from the Open Quantum Materials Database"}, "values": {"powder_d_pm_per_V": 0.71, "largest_d_with_pump_and_harmonic_polarised_alike_pm_per_V": 1.03, "light_polarised_for_that_d": "along a", "d_pm_per_V": {"d11": 1.03}, "refractive_indices_for_light_polarised": {"across c": 2.3, "along c": 2.354}, "miller_ratio_pm_per_V": 0.009}, "ground_state": {"method": "r²SCAN", "program": "dft", "energy_above_hull_meV_per_atom": 117, "magnetic_order": "none"}, "notes_on_the_results": {"notes": ["A vibration at Γ is imaginary, at 70i cm⁻¹, so in r²SCAN the crystal would distort, unless zero-point motion or heat holds it. The values are for the structure as it stands."]}, "run_times": {"this_property": ["r²SCAN DFPT Raman tensors and χ⁽²⁾ with their ground state (20 atoms, 54 k-points, 128-point k-mesh for the density and further k-points of its own for the field's response): 78 s on 16 vCPUs (AMD EPYC)."]}}